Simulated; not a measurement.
{"formula": "La2SnI8", "space_group": "C2/m", "property": "orbital make-up of the electronic states", "method": {"name": "r²SCAN+rVV10, with Löwdin's projections of the states", "program": "our DFT code", "known_error": "In our tests on 61 crystals, our DFT code and VASP agreed within 0.05 eV on a centre and 1 point on a share nine times in ten, but another choice of orbitals often changes a share by 10 to 60% of itself, and typically moves a centre by 0.1 eV, or by 0.3 for an early metal's d and 0.7 for a metal's p."}, "notes": ["Our DFT code projects the states on free atoms' orbitals, made orthogonal by Löwdin's method, and our own script averages over energy, so counts and shares are approximate.", "A shell's centre is the mean energy of the middle 80% of its filled states, over all its element's atoms, and its marks are the means around their 10% and 90% points. Its count includes its share of the bonds, so a formally empty shell has one too.", "Energies are from the valence-band top, and states are counted down to −12 eV, or −17 for La 5d, Sn 5s, Sn 5p and I 5p. A shell may have gaps between its marks, so its centre is a mean and needn't be a level. Weight in a distant band can pull a mark far out, and the centre too.", "The shares of the highest filled and the lowest empty state are means over any states that are degenerate with them. Those within 0.3 eV can differ, since a flatter band nearby can outweigh that state.", "The rest of the states lies in shells that aren't named, such as most elements' outer s, or in no orbital, as between the atoms. Most metals' empty p shells aren't projected on, so their neighbours' counts and shares take in part of that weight.", "The d shell of La is wide enough to take in part of the neighbours' states, so its weight in the filled states can be too high.", "The f shell of La is empty in the free atom, so its count is mixed in from other states, and its weight in the filled states depends much on the projection.", "r²SCAN puts the empty f levels of La too low, so their share of the lowest empty states can be too high.", "These states are calculated without spin–orbit coupling, which would split I 5p and Sn 5p.", "The remaining notes are on the crystal's structure and ground state.", "The gap of a halide in r²SCAN+rVV10 is typically 25 to 35% too narrow, by our tests.", "With spin–orbit coupling a gap in r²SCAN+rVV10 is usually too narrow, so it needn't be nearer the real one than the gap without."], "structure": {"cell": {"a": 23.731, "b": 4.453, "c": 8.511, "beta": 93.34}, "sites": [["La", "4i", 0.3417, 0, 0.6743], ["Sn", "2a", 0, 0, 0], ["I", "4i", 0.1092, 0, 0.5454], ["I", "4i", 0.1343, 0, 0.034], ["I", "4i", 0.2613, 0, 0.312], ["I", "4i", 0.4851, 0, 0.7404]], "relaxed_in": "r²SCAN+rVV10", "starting_structure": "a calculated one from the Alexandria database"}, "values": {"filled_shells": {"La 5d": {"electrons_per_atom": 1.8, "centre_eV": null, "lower_mark_eV": null, "upper_mark_eV": -1.5}, "La 4f": {"electrons_per_atom": 0.2, "centre_eV": -1.66, "lower_mark_eV": -2.8, "upper_mark_eV": -0.7}, "Sn 5s": {"electrons_per_atom": 2.0, "centre_eV": -5.33, "lower_mark_eV": -7.7, "upper_mark_eV": -0.2}, "Sn 5p": {"electrons_per_atom": 1.7, "centre_eV": null, "lower_mark_eV": null, "upper_mark_eV": -1.7}, "I 5p": {"electrons_per_atom": 5.2, "centre_eV": -2.2, "lower_mark_eV": -3.5, "upper_mark_eV": -0.9}}, "shares_within_0.3_eV_of_the_valence_band_top_percent": {"I 5p": 75, "Sn 5s": 20, "La 5d": 2, "La 4f": 1, "the rest": 2}, "shares_within_0.3_eV_of_the_conduction_band_bottom_percent": {"La 4f": 72, "La 5d": 22, "I 5p": 3, "Sn 5p": 1, "the rest": 3}, "shares_of_the_highest_filled_state_percent": {"I 5p": 77, "Sn 5s": 18, "La 5d": 2, "the rest": 2}, "shares_of_the_lowest_empty_state_percent": {"La 5d": 59, "La 4f": 18, "I 5p": 9, "Sn 5p": 7, "the rest": 7}}, "ground_state": {"method": "r²SCAN+rVV10", "program": "our DFT code", "energy_above_hull_meV_per_atom": 25, "magnetic_order": "none"}, "notes_on_the_results": {"notes": ["Part of La 5d lies far down, among the s bands, which pull its lower mark down to −10.3 eV, and can pull its centre too, which comes out at −3.11 eV, so neither is given as a value.", "Part of Sn 5p lies far down, among the s bands, which pull its lower mark down to −11.5 eV, and can pull its centre too, which comes out at −3.77 eV, so neither is given as a value."]}, "run_times": {"this_property": ["Our DFT code, r²SCAN+rVV10 single point with density of states (11 atoms, 108 k-points, 1,183-point k-mesh for the density of states): 62 s on 16 vCPUs (AMD EPYC)."]}}